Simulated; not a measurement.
{"formula": "Sr2Rh3ZnSb4", "space_group": "P-4m2", "property": "orbital make-up of the electronic states", "method": {"name": "r²SCAN, with Löwdin's projections of the states", "program": "our DFT code", "known_error": "In our tests on 61 crystals, our DFT code and VASP agreed within 0.05 eV on a centre and 1 point on a share nine times in ten, but another choice of orbitals often changes a share by 10 to 60% of itself, and typically moves a centre by 0.1 eV, or by 0.3 for an early metal's d and 0.7 for a metal's p."}, "notes": ["Our DFT code projects the states on free atoms' orbitals, made orthogonal by Löwdin's method, and our own script averages over energy, so counts and shares are approximate.", "A shell's centre is the mean energy of the middle 80% of its filled states, over all its element's atoms, and its marks are the means around their 10% and 90% points. Its count includes its share of the bonds, so a formally empty shell has one too.", "In our tests against measurement (in arXiv:1505.05245 and arXiv:2007.11150), r²SCAN put the d states of Zn and Cd 1.6 to 3.2 eV too high.", "Energies are from the Fermi level, and states are counted down to −12 eV, or −17 for Zn 3d, Sb 5s and Sb 5p. A shell may have gaps between its marks, so its centre is a mean and needn't be a level. Weight in a distant band can pull a mark far out, and the centre too.", "Densities of states are of both spins, and are converged to about 5%, except beside narrow peaks and in dips. Those at the Fermi level are averaged over about 0.1 eV, so beside a steep edge they take in its tail.", "The rest of the states lies in shells that aren't named, such as most elements' outer s, or in no orbital, as between the atoms. Most metals' empty p shells aren't projected on, so their neighbours' counts and shares take in part of that weight.", "The empty d shell of Sr is projected on for the shares, and not for the counts.", "The d shell of Sr is wide enough to take in part of the neighbours' states, so its weight at the Fermi level can be too high.", "These states are calculated without spin–orbit coupling, which would split Sb 5p."], "structure": {"cell": {"a": 4.596, "c": 10.696}, "sites": [["Sr", "2g", 0, 0.5, 0.2497], ["Rh", "1a", 0, 0, 0], ["Rh", "2g", 0, 0.5, 0.6181], ["Zn", "1b", 0.5, 0.5, 0], ["Sb", "1c", 0.5, 0.5, 0.5], ["Sb", "1d", 0, 0, 0.5], ["Sb", "2g", 0, 0.5, 0.8647]], "relaxed_in": "r²SCAN", "starting_structure": "a calculated one from the Alexandria database"}, "values": {"filled_shells": {"Rh 4d": {"electrons_per_atom": 8.6, "centre_eV": -2.4, "lower_mark_eV": -4.4, "upper_mark_eV": -0.8}, "Zn 3d": {"electrons_per_atom": 10.0, "centre_eV": -7.84, "lower_mark_eV": -7.9, "upper_mark_eV": -7.7}, "Sb 5s": {"electrons_per_atom": 1.6, "centre_eV": -9.99, "lower_mark_eV": -11.3, "upper_mark_eV": -5.2}, "Sb 5p": {"electrons_per_atom": 3.8, "centre_eV": -3.51, "lower_mark_eV": -5.8, "upper_mark_eV": -0.7}}, "states_at_the_fermi_level_per_eV_per_atom": 0.44, "mean_states_per_eV_per_atom_in_ranges_from_the_fermi_level": {"−1.5 to 0 eV": 0.72, "−0.3 to 0 eV": 0.48, "0 to 0.3 eV": 0.43, "0 to 1.5 eV": 0.36}, "shares_at_the_fermi_level_percent": {"Rh 4d": 41, "Sb 5p": 32, "Sr 4d": 14, "Sb 5s": 5, "the rest": 8}, "states_at_the_fermi_level_per_eV_per_atom_of_its_element": {"Sr 4d": 0.3, "Rh 4d": 0.61, "Zn 3d": 0.01, "Sb 5s": 0.057, "Sb 5p": 0.35}}, "ground_state": {"method": "r²SCAN", "program": "our DFT code", "energy_above_hull_meV_per_atom": 73, "magnetic_order": "none"}, "notes_on_the_results": {"notes": ["Within 1.5 eV of the Fermi level the density of states, per eV and atom and averaged over about 0.1 eV, is highest (0.96) at −1.45 eV. It stays above half of that from −2.58 to −0.18 eV, which reaches beyond those 1.5 eV. Within 1.5 eV of the Fermi level it is lowest (0.27) at +0.95 eV."]}, "run_times": {"this_property": ["Our DFT code, r²SCAN single point with density of states, 2 runs (10 atoms, 256 k-points, 1,176-point k-mesh for the density of states): 25 to 30 s each on 16 vCPUs (AMD EPYC).", "Of these, the runs added for the analysis of the shells (methods run: r²SCAN) used 6.7 vCPU-minutes.", "Of these, the runs added for the analysis of the Fermi level (methods run: r²SCAN) used 8.0 vCPU-minutes.", "A calculation may also rest on runs that weren't added for it."]}}